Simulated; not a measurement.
{"material": "WIr on AlGaN₂(10-10)", "family": "contacts to nitride semiconductors", "design": {"semiconductor": "AlGaN2", "face": "(10-10)", "contact": "WIr"}, "name": "WIr on AlGaN₂(10-10)", "semiconductor": "AlGaN2", "semiconductor_face": "(10-10)", "contact": "WIr", "contact_structure": "relaxed from COD 1523681", "contact_space_group": "Pmma", "spin": "none, so any magnetic order is left out", "terminating_element": null, "segregated_element": null, "method": "Periodic cells of alternating semiconductor and contact, each with two interfaces and its own orientation of the contact, which takes the strain. The learned potential PET-MAD chose each cell's endings and arrangement. Our DFT code then relaxed all but the semiconductor's middle in r²SCAN (with that build's own PAW datasets, at 570 eV). That build's own runs of the bulk crystals set its energies and levels against tables of the crystals' lattices, energies of formation and HSE06 band edges. Those tables and the comparison with measurements were made beforehand, with older builds of our DFT code. A barrier joins r²SCAN's Fermi level to the bulk's HSE06 band edges through the electrostatic potential in that middle, with spin–orbit coupling in the valence edge. It is the named face's, and the interface energy is the mean of that face's and the opposite one's. The interface energy is against the bulk semiconductor and the strained contact, whose strain energy is the learned potential's, at the chemical potentials given, which are in the middle of any range that is left free, and against the pure element for any added atoms. That with no reservoir has each cell at the potentials that favour it least, of those that the two crystals allow with the difference between the two mixed elements held as given. A relaxation has settled once its forces are under 0.12 eV/Å and the next step promises under 0.03 eV, or once they are under 0.35 eV/Å and two steps have gained under 0.03 eV.", "check_against_measurements": {"summary": "This method failed its comparison with measurements on such contacts. Against published electron barriers of 13 contacts on GaN and AlN, it was 1.16 eV off (root mean square), though studies of n-type and p-type layers differ by more than that among themselves. Within one study, the difference between two contacts was 1.00 eV off, which is worse than the 0.42 eV of predicting none. AlGaN₂, BN, most compounds and interface energies are unchecked. That comparison came before the search was made to favour stoichiometric faces, and a rerun of most of its cases was still worse than predicting none. The calculated gaps of GaN and AlN are 3.15 and 5.61 eV, against a measured 3.43 (Liu et al., MRS Proceedings) and 6.02 (Physical Review B 82, 075208, 2010). So these values are this method's, and aren't known to be a real contact's.", "properties": {}}, "notes": ["this face is nonpolar, but the ordered crystal's two sides differ, so the barrier is one side's, and is rough, as the potential's slope in the semiconductor's middle is followed in a straight line to the face", "every interface is clean and at 0 K; the search lets the outer 3 to 4 Å of each crystal mix, which for a reactive metal can take up most or all of the contact, as that may be only 11 Å thick", "the search is short and can miss the lowest arrangement, and the barriers have no image lowering or band bending", "the k-mesh is shifted to leave out the zone's centre, so states at a band's very edge aren't sampled; a negative barrier means that the Fermi level lies in the band, and its size is rough", "VASP supplied the band edges' small steps from the k-mesh to the true extrema, and the spin–orbit shift", "the two mixed elements' chemical potentials differ as the energies of formation of AlN and GaN do, or as nearly as the contact allows", "in choosing the cells, any more or less N than a stoichiometric face has was priced at whichever end of the semiconductor's range of chemical potentials favours it least", "AlGaN₂ is an ordered crystal, which stands for the alloy with equal parts"], "electron_barrier_eV": 1.96, "hole_barrier_eV": 2.22, "hse06_band_gap_eV": 4.18, "interface_energy_J_per_m2": 2.43, "interface_energy_with_no_reservoir_J_per_m2": 2.58, "values_are": "means over the cells", "cells_without_a_result": 0, "barrier_standard_error_eV": 0.16, "barrier_standard_error_is": "from the 0.27 eV by which such a contact's cells usually scatter", "chemical_potentials_against_the_elements_eV": {"Al": -2.6, "Ga": -0.65, "N": -0.65, "W": -0.3, "Ir": -0.3}, "cells": [{"contact_face": "(001)", "contact_strains_percent": [2.3, -4.6], "area_angstrom2": 48.1, "formula": "Al27Ga30Ir25N57W21", "electron_barrier_eV": 2.09, "hole_barrier_eV": 2.09, "interface_energy_J_per_m2": 2.09, "rough_electron_barrier_at_the_opposite_face_eV": 1.77, "k_mesh": [6, 4, 1], "largest_force_eV_per_angstrom": 0.102, "relaxation_settled": true, "thickest_mixed_layer_angstrom": 0.0, "contact_atoms": 46, "contact_atoms_over_3.6_angstrom_from_the_semiconductors": 29, "structure_from_the_learned_potential": {"lattice_angstrom": [[0.0, 5.098, 0.0], [-9.436, 0.0, 0.0], [-0.04, 0.004, 40.483]], "species": ["W", "W", "W", "W", "Ir", "Ir", "Ir", "Ir", "Ir", "Ir", "Ir", "Ir", "W", "W", "Ga", "Ga", "N", "N", "Ga", "N", "N", "N", "Al", "Al", "N", "Al", "Ga", "N", "Ga", "N", "N", "Ga", "N", "Al", "N", "N", "Al", "Al", "N", "N", "N", "Ga", "Ga", "Ga", "Al", "N", "Al", "N", "Al", "N", "Ga", "N", "Ga", "N", "Ga", "N", "Al", "N", "Al", "N", "Al", "N", "Ga", "N", "Ga", "N", "Ga", "N", "Al", "N", "Al", "N", "Al", "N", "Ga", "N", "Ga", "N", "Ga", "N", "Al", "N", "Al", "N", "Al", "N", "Ga", "N", "Ga", "N", "Ga", "N", "Al", "N", "Al", "N", "Al", "N", "Ga", "N", "Ga", "N", "Ga", "N", "Al", "Al", "Al", "N", "N", "N", "Ga", "N", "N", "Ga", "N", "Ga", "N", "Al", "Al", "N", "Al", "N", "Ga", "N", "N", "N", "Ga", "Ga", "W", "W", "W", "Ir", "Ir", "Ir", "Ir", "Ir", "Ir", "Ir", "Ir", "Ir", "W", "W", "W", "W", "W", "W", "W", "W", "Ir", "Ir", "Ir", "Ir", "Ir", "Ir", "Ir", "Ir", "W", "W", "W", "W"], "cartesian_positions_angstrom": [[-2.369, 1.73, -17.428], [-9.425, 2.965, -17.416], [-4.708, 0.4, -17.415], [-7.048, 4.192, -17.38], [-2.39, 4.315, -16.744], [-4.691, 2.944, -16.754], [-7.018, 1.624, -16.685], [-9.422, 0.412, -16.612], [-1.3, 2.527, -15.089], [-3.588, 1.099, -15.029], [-5.759, 4.718, -15.003], [-8.193, 3.402, -15.001], [-7.952, 0.833, -14.282], [-1.338, 5.008, -14.26], [-3.296, 3.072, -13.429], [-6.165, 2.792, -13.374], [-2.939, 5.17, -13.23], [-6.409, 0.741, -13.156], [-0.054, 2.694, -12.988], [-9.406, 0.602, -12.94], [-6.287, 3.245, -11.456], [-3.156, 3.156, -11.432], [-6.285, 5.134, -11.373], [-3.139, 5.058, -11.336], [-0.011, 3.224, -11.208], [-9.426, 5.103, -11.174], [-4.726, 2.539, -10.507], [-4.71, 0.576, -10.491], [-7.806, 2.554, -10.431], [-7.822, 0.596, -10.402], [-1.604, 0.564, -10.404], [-1.634, 2.515, -10.418], [-4.722, 3.202, -8.681], [-4.718, 5.1, -8.64], [-7.847, 3.214, -8.626], [-1.592, 3.201, -8.621], [-7.841, 5.107, -8.586], [-1.589, 5.093, -8.582], [-9.435, 0.578, -7.718], [-3.163, 0.578, -7.716], [-6.272, 0.585, -7.714], [-9.435, 2.545, -7.721], [-3.165, 2.542, -7.714], [-6.276, 2.548, -7.715], [-6.285, 0.009, -5.892], [-6.288, 3.213, -5.909], [-3.15, 0.008, -5.892], [-3.15, 3.211, -5.909], [-9.435, 0.008, -5.891], [-9.436, 3.211, -5.912], [-7.864, 2.55, -4.994], [-7.864, 0.584, -4.994], [-4.718, 2.55, -4.994], [-4.718, 0.584, -4.994], [-1.573, 2.55, -4.994], [-1.573, 0.584, -4.994], [-4.718, 0.012, -3.178], [-4.718, 3.217, -3.178], [-1.573, 0.012, -3.178], [-1.573, 3.217, -3.178], [-7.864, 0.012, -3.178], [-7.864, 3.217, -3.178], [-6.291, 2.55, -2.27], [-6.291, 0.584, -2.27], [-3.145, 2.55, -2.27], [-3.145, 0.584, -2.27], [-9.436, 2.55, -2.27], [-9.436, 0.584, -2.27], [-3.145, 0.012, -0.454], [-3.145, 3.217, -0.454], [-9.436, 0.012, -0.454], [-9.436, 3.217, -0.454], [-6.291, 0.012, -0.454], [-6.291, 3.217, -0.454], [-4.718, 2.55, 0.454], [-4.718, 0.584, 0.454], [-1.573, 2.55, 0.454], [-1.573, 0.584, 0.454], [-7.864, 2.55, 0.454], [-7.864, 0.584, 0.454], [-1.573, 0.012, 2.27], [-1.573, 3.217, 2.27], [-7.864, 0.012, 2.27], [-7.864, 3.217, 2.27], [-4.718, 0.012, 2.27], [-4.718, 3.217, 2.27], [-3.145, 2.55, 3.178], [-3.145, 0.584, 3.178], [-9.436, 2.55, 3.178], [-9.436, 0.584, 3.178], [-6.291, 2.55, 3.178], [-6.291, 0.584, 3.178], [-9.436, 0.012, 4.994], [-9.436, 3.217, 4.994], [-6.291, 0.012, 4.994], [-6.291, 3.217, 4.994], [-3.145, 0.012, 4.994], [-3.145, 3.217, 4.994], [-1.575, 2.554, 5.89], [-1.571, 0.591, 5.908], [-7.858, 2.547, 5.887], [-7.867, 0.584, 5.909], [-4.72, 2.554, 5.9], [-4.719, 0.588, 5.906], [-4.717, 5.109, 7.708], [-7.874, 5.098, 7.715], [-1.566, 5.121, 7.719], [-7.841, 3.206, 7.708], [-1.579, 3.227, 7.712], [-4.729, 3.215, 7.736], [-9.426, 2.543, 8.561], [-3.147, 0.612, 8.62], [-6.295, 0.562, 8.623], [-3.148, 2.573, 8.621], [-0.001, 0.587, 8.662], [-6.292, 2.524, 8.643], [-9.354, 3.238, 10.336], [-6.312, 5.035, 10.39], [-3.124, 0.079, 10.423], [-3.144, 3.293, 10.441], [0.001, 5.123, 10.506], [-6.298, 3.143, 10.508], [-1.476, 2.764, 11.254], [-4.742, 0.577, 11.295], [-1.634, 0.766, 11.369], [-7.812, 0.427, 11.391], [-7.907, 2.411, 11.447], [-4.686, 2.698, 11.494], [-4.737, 0.422, 13.227], [-7.301, 4.496, 13.261], [-2.166, 1.436, 13.345], [-0.018, 2.994, 13.491], [-4.733, 3.002, 13.985], [-7.095, 1.796, 14.129], [-2.355, 4.15, 14.136], [-9.437, 0.427, 14.229], [-5.936, 4.895, 15.719], [-3.558, 1.05, 15.726], [-1.2, 2.315, 15.836], [-8.277, 3.62, 15.844], [-5.903, 2.337, 16.5], [-3.574, 3.61, 16.499], [-1.212, 4.879, 16.551], [-8.262, 1.063, 16.558], [-2.391, 1.703, 18.197], [-0.019, 2.972, 18.232], [-4.744, 0.42, 18.169], [-7.089, 4.238, 18.202], [-0.019, 0.422, 18.964], [-7.092, 1.694, 18.956], [-2.384, 4.249, 18.947], [-4.74, 2.971, 18.931], [-1.201, 2.329, 20.646], [-8.277, 3.602, 20.657], [-3.567, 1.058, 20.62], [-5.922, 4.878, 20.633], [-1.207, 4.882, 21.411], [-8.26, 1.047, 21.427], [-3.569, 3.606, 21.373], [-5.908, 2.336, 21.39]]}, "structure_relaxed_in_r2scan": {"lattice_angstrom": [[0.0, 5.098, 0.0], [-9.436, 0.0, 0.0], [-0.028, -0.01, 40.444]], "species": ["W", "W", "W", "W", "Ir", "Ir", "Ir", "Ir", "Ir", "Ir", "Ir", "Ir", "W", "W", "Ga", "Ga", "N", "N", "Ga", "N", "N", "N", "Al", "Al", "N", "Al", "Ga", "N", "Ga", "N", "N", "Ga", "N", "Al", "N", "N", "Al", "Al", "N", "N", "N", "Ga", "Ga", "Ga", "Al", "N", "Al", "N", "Al", "N", "Ga", "N", "Ga", "N", "Ga", "N", "Al", "N", "Al", "N", "Al", "N", "Ga", "N", "Ga", "N", "Ga", "N", "Al", "N", "Al", "N", "Al", "N", "Ga", "N", "Ga", "N", "Ga", "N", "Al", "N", "Al", "N", "Al", "N", "Ga", "N", "Ga", "N", "Ga", "N", "Al", "N", "Al", "N", "Al", "N", "Ga", "N", "Ga", "N", "Ga", "N", "Al", "Al", "Al", "N", "N", "N", "Ga", "N", "N", "Ga", "N", "Ga", "N", "Al", "Al", "N", "Al", "N", "Ga", "N", "N", "N", "Ga", "Ga", "W", "W", "W", "Ir", "Ir", "Ir", "Ir", "Ir", "Ir", "Ir", "Ir", "Ir", "W", "W", "W", "W", "W", "W", "W", "W", "Ir", "Ir", "Ir", "Ir", "Ir", "Ir", "Ir", "Ir", "W", "W", "W", "W"], "cartesian_positions_angstrom": [[-2.383, 1.737, -17.414], [-9.424, 2.971, -17.411], [-4.706, 0.417, -17.403], [-7.05, 4.204, -17.372], [-2.406, 4.323, -16.717], [-4.711, 2.959, -16.772], [-7.02, 1.626, -16.658], [-9.448, 0.446, -16.582], [-1.304, 2.558, -15.078], [-3.621, 1.129, -14.998], [-5.727, 4.722, -14.974], [-8.201, 3.414, -14.981], [-7.937, 0.787, -14.282], [-1.35, 5.0, -14.248], [-3.327, 3.131, -13.463], [-6.138, 2.768, -13.396], [-2.974, 5.197, -13.236], [-6.391, 0.746, -13.14], [-0.055, 2.675, -12.993], [-9.424, 0.646, -12.93], [-6.287, 3.247, -11.442], [-3.152, 3.172, -11.414], [-6.286, 5.132, -11.378], [-3.136, 5.069, -11.35], [-0.003, 3.233, -11.206], [-9.426, 5.106, -11.186], [-4.723, 2.549, -10.517], [-4.71, 0.586, -10.478], [-7.802, 2.557, -10.444], [-7.824, 0.601, -10.395], [-1.599, 0.577, -10.396], [-1.63, 2.528, -10.43], [-4.721, 3.207, -8.669], [-4.718, 5.105, -8.65], [-7.846, 3.215, -8.62], [-1.589, 3.206, -8.613], [-7.842, 5.108, -8.596], [-1.588, 5.098, -8.593], [-9.434, 0.581, -7.713], [-3.161, 0.582, -7.71], [-6.272, 0.587, -7.71], [-9.434, 2.547, -7.729], [-3.164, 2.545, -7.721], [-6.275, 2.549, -7.721], [-6.286, 0.009, -5.899], [-6.288, 3.212, -5.903], [-3.15, 0.008, -5.899], [-3.149, 3.211, -5.903], [-9.436, 0.008, -5.898], [-9.436, 3.21, -5.907], [-7.864, 2.55, -4.994], [-7.864, 0.584, -4.994], [-4.718, 2.55, -4.994], [-4.718, 0.584, -4.994], [-1.573, 2.55, -4.994], [-1.573, 0.584, -4.994], [-4.718, 0.012, -3.178], [-4.718, 3.217, -3.178], [-1.573, 0.012, -3.178], [-1.573, 3.217, -3.178], [-7.864, 0.012, -3.178], [-7.864, 3.217, -3.178], [-6.291, 2.55, -2.27], [-6.291, 0.584, -2.27], [-3.145, 2.55, -2.27], [-3.145, 0.584, -2.27], [-9.436, 2.55, -2.27], [-9.436, 0.584, -2.27], [-3.145, 0.012, -0.454], [-3.145, 3.217, -0.454], [-9.436, 0.012, -0.454], [-9.436, 3.217, -0.454], [-6.291, 0.012, -0.454], [-6.291, 3.217, -0.454], [-4.718, 2.55, 0.454], [-4.718, 0.584, 0.454], [-1.573, 2.55, 0.454], [-1.573, 0.584, 0.454], [-7.864, 2.55, 0.454], [-7.864, 0.584, 0.454], [-1.573, 0.012, 2.27], [-1.573, 3.217, 2.27], [-7.864, 0.012, 2.27], [-7.864, 3.217, 2.27], [-4.718, 0.012, 2.27], [-4.718, 3.217, 2.27], [-3.145, 2.55, 3.178], [-3.145, 0.584, 3.178], [-9.436, 2.55, 3.178], [-9.436, 0.584, 3.178], [-6.291, 2.55, 3.178], [-6.291, 0.584, 3.178], [-9.436, 0.012, 4.994], [-9.436, 3.217, 4.994], [-6.291, 0.012, 4.994], [-6.291, 3.217, 4.994], [-3.145, 0.012, 4.994], [-3.145, 3.217, 4.994], [-1.576, 2.554, 5.899], [-1.572, 0.592, 5.898], [-7.858, 2.548, 5.898], [-7.866, 0.586, 5.9], [-4.72, 2.554, 5.912], [-4.718, 0.589, 5.898], [-4.719, 5.115, 7.717], [-7.875, 5.106, 7.724], [-1.568, 5.126, 7.724], [-7.841, 3.214, 7.702], [-1.582, 3.232, 7.702], [-4.73, 3.22, 7.733], [-9.43, 2.553, 8.573], [-3.149, 0.618, 8.612], [-6.295, 0.577, 8.616], [-3.146, 2.578, 8.635], [-0.004, 0.6, 8.644], [-6.296, 2.537, 8.661], [-9.36, 3.261, 10.327], [-6.325, 5.063, 10.408], [-3.121, 0.084, 10.433], [-3.14, 3.3, 10.436], [-0.0, 5.143, 10.518], [-6.299, 3.173, 10.506], [-1.465, 2.763, 11.276], [-4.741, 0.596, 11.283], [-1.637, 0.774, 11.353], [-7.822, 0.463, 11.372], [-7.916, 2.428, 11.463], [-4.685, 2.696, 11.481], [-4.746, 0.425, 13.222], [-7.209, 4.356, 13.33], [-2.22, 1.503, 13.375], [-0.024, 2.96, 13.486], [-4.75, 3.006, 13.959], [-7.09, 1.735, 14.126], [-2.353, 4.142, 14.115], [-9.435, 0.403, 14.172], [-5.921, 4.877, 15.7], [-3.549, 1.039, 15.688], [-1.174, 2.307, 15.812], [-8.283, 3.594, 15.803], [-5.896, 2.313, 16.485], [-3.571, 3.596, 16.486], [-1.218, 4.878, 16.517], [-8.246, 1.024, 16.533], [-2.386, 1.687, 18.167], [-0.014, 2.96, 18.222], [-4.737, 0.404, 18.155], [-7.08, 4.222, 18.169], [-0.016, 0.408, 18.929], [-7.091, 1.677, 18.923], [-2.376, 4.232, 18.916], [-4.735, 2.955, 18.907], [-1.195, 2.324, 20.628], [-8.267, 3.588, 20.637], [-3.559, 1.049, 20.616], [-5.908, 4.861, 20.623], [-1.206, 4.87, 21.397], [-8.258, 1.032, 21.409], [-3.56, 3.591, 21.335], [-5.914, 2.319, 21.347]]}}, {"contact_face": "(110)", "contact_strains_percent": [-2.3, -2.8], "area_angstrom2": 48.1, "formula": "Al27Ga31Ir25N57W24", "electron_barrier_eV": 1.84, "hole_barrier_eV": 2.35, "interface_energy_J_per_m2": 2.56, "rough_electron_barrier_at_the_opposite_face_eV": 1.61, "k_mesh": [6, 4, 1], "largest_force_eV_per_angstrom": 0.118, "relaxation_settled": true, "thickest_mixed_layer_angstrom": 0.0, "contact_atoms": 49, "contact_atoms_over_3.6_angstrom_from_the_semiconductors": 32, "structure_from_the_learned_potential": {"lattice_angstrom": [[0.0, 5.098, 0.0], [-9.436, 0.0, 0.0], [-4.105, -0.297, 42.001]], "species": ["Ir", "Ir", "W", "W", "Ir", "Ir", "W", "W", "Ir", "Ir", "W", "W", "Ir", "Ga", "N", "N", "Ga", "N", "Ga", "N", "Al", "Al", "N", "Al", "N", "N", "Ga", "Ga", "N", "N", "Ga", "Al", "N", "N", "Al", "Al", "N", "N", "N", "N", "Ga", "Ga", "Ga", "Al", "N", "Al", "N", "Al", "N", "Ga", "N", "Ga", "N", "Ga", "N", "Al", "N", "Al", "N", "Al", "N", "Ga", "N", "Ga", "N", "Ga", "N", "Al", "N", "Al", "N", "Al", "N", "Ga", "N", "Ga", "N", "Ga", "N", "Al", "N", "Al", "N", "Al", "N", "Ga", "N", "Ga", "N", "Ga", "N", "Al", "N", "Al", "N", "Al", "N", "Ga", "N", "Ga", "N", "Ga", "N", "Al", "Al", "Al", "N", "N", "N", "N", "N", "Ga", "Ga", "Ga", "N", "Al", "Al", "N", "N", "Al", "N", "N", "N", "Ga", "Ga", "N", "Ga", "Ga", "W", "W", "Ir", "Ir", "Ir", "Ir", "W", "W", "Ir", "W", "W", "Ir", "W", "W", "Ir", "Ir", "W", "W", "Ir", "Ir", "W", "W", "Ir", "Ir", "W", "W", "Ir", "Ir", "W", "W", "Ir", "Ir", "W", "W", "Ir", "Ir"], "cartesian_positions_angstrom": [[-0.773, 2.027, -17.562], [-5.51, 1.993, -17.551], [-6.212, 4.524, -17.528], [-1.491, 4.612, -17.512], [-8.579, 0.22, -16.381], [-3.869, 0.135, -16.356], [-3.103, 2.626, -16.33], [-7.84, 2.746, -16.254], [-5.341, 3.312, -15.139], [-0.91, 3.288, -15.125], [-6.091, 0.821, -15.1], [-1.422, 0.611, -14.323], [-7.957, 4.444, -14.011], [-3.284, 2.786, -13.506], [-2.783, 0.714, -13.147], [-6.467, 0.636, -13.145], [-6.442, 2.667, -13.07], [-9.388, 0.578, -13.028], [-9.298, 2.576, -13.037], [-3.15, 3.224, -11.547], [-3.123, 5.114, -11.396], [-6.307, 5.113, -11.346], [-6.292, 3.218, -11.271], [-9.426, 5.071, -11.242], [-0.008, 3.184, -11.245], [-4.697, 0.585, -10.507], [-4.672, 2.548, -10.491], [-1.629, 2.528, -10.473], [-1.593, 0.569, -10.43], [-7.851, 0.575, -10.395], [-7.858, 2.525, -10.35], [-4.709, 5.104, -8.649], [-4.699, 3.207, -8.673], [-1.596, 3.202, -8.656], [-1.585, 5.096, -8.609], [-7.855, 5.097, -8.58], [-7.863, 3.209, -8.576], [-6.27, 0.581, -7.724], [-3.155, 0.58, -7.724], [-0.009, 0.576, -7.715], [-6.267, 2.546, -7.714], [-3.15, 2.544, -7.715], [-0.021, 2.541, -7.711], [-6.284, 0.009, -5.896], [-6.285, 3.212, -5.909], [-3.148, 0.008, -5.898], [-3.147, 3.211, -5.91], [-9.439, 0.006, -5.891], [-9.442, 3.21, -5.907], [-7.864, 2.55, -4.994], [-7.864, 0.584, -4.994], [-4.718, 2.55, -4.994], [-4.718, 0.584, -4.994], [-1.573, 2.55, -4.994], [-1.573, 0.584, -4.994], [-4.718, 0.012, -3.178], [-4.718, 3.217, -3.178], [-1.573, 0.012, -3.178], [-1.573, 3.217, -3.178], [-7.864, 0.012, -3.178], [-7.864, 3.217, -3.178], [-6.291, 2.55, -2.27], [-6.291, 0.584, -2.27], [-3.145, 2.55, -2.27], [-3.145, 0.584, -2.27], [-9.436, 2.55, -2.27], [-9.436, 0.584, -2.27], [-3.145, 0.012, -0.454], [-3.145, 3.217, -0.454], [-9.436, 0.012, -0.454], [-9.436, 3.217, -0.454], [-6.291, 0.012, -0.454], [-6.291, 3.217, -0.454], [-4.718, 2.55, 0.454], [-4.718, 0.584, 0.454], [-1.573, 2.55, 0.454], [-1.573, 0.584, 0.454], [-7.864, 2.55, 0.454], [-7.864, 0.584, 0.454], [-1.573, 0.012, 2.27], [-1.573, 3.217, 2.27], [-7.864, 0.012, 2.27], [-7.864, 3.217, 2.27], [-4.718, 0.012, 2.27], [-4.718, 3.217, 2.27], [-3.145, 2.55, 3.178], [-3.145, 0.584, 3.178], [-9.436, 2.55, 3.178], [-9.436, 0.584, 3.178], [-6.291, 2.55, 3.178], [-6.291, 0.584, 3.178], [-9.436, 0.012, 4.994], [-9.436, 3.217, 4.994], [-6.291, 0.012, 4.994], [-6.291, 3.217, 4.994], [-3.145, 0.012, 4.994], [-3.145, 3.217, 4.994], [-1.565, 2.552, 5.891], [-1.564, 0.589, 5.905], [-7.869, 2.556, 5.915], [-7.874, 0.585, 5.918], [-4.72, 2.551, 5.886], [-4.719, 0.59, 5.893], [-4.72, 5.109, 7.685], [-1.547, 5.112, 7.706], [-7.89, 5.106, 7.723], [-1.543, 3.221, 7.712], [-4.724, 3.216, 7.709], [-7.884, 3.208, 7.764], [-3.125, 0.601, 8.562], [-6.31, 0.58, 8.585], [-3.13, 2.557, 8.566], [-6.284, 2.541, 8.623], [-0.02, 2.556, 8.691], [-0.008, 0.582, 8.721], [-3.126, 5.126, 10.334], [-6.292, 5.082, 10.349], [-3.111, 3.252, 10.346], [-6.261, 3.199, 10.461], [-0.015, 5.115, 10.545], [-0.04, 3.219, 10.557], [-4.718, 0.641, 11.096], [-7.813, 0.541, 11.403], [-4.624, 2.575, 11.387], [-7.834, 2.625, 11.435], [-1.623, 0.618, 11.454], [-1.662, 2.724, 11.526], [-4.725, 4.944, 12.822], [-7.489, 0.422, 13.364], [-2.154, 0.628, 13.387], [-3.185, 3.062, 13.596], [-7.938, 3.05, 13.817], [-0.114, 1.052, 14.739], [-4.898, 1.212, 14.854], [-0.842, 3.574, 14.852], [-5.635, 3.68, 14.91], [-3.214, 4.423, 16.011], [-2.546, 1.869, 16.031], [-7.213, 1.825, 16.115], [-7.93, 4.406, 16.16], [-5.564, 5.121, 17.247], [-0.878, 5.11, 17.224], [-4.874, 2.578, 17.268], [-0.173, 2.55, 17.233], [-2.509, 3.284, 18.433], [-7.222, 3.276, 18.472], [-3.209, 0.732, 18.457], [-7.935, 0.736, 18.491], [-5.58, 1.43, 19.674], [-0.869, 1.421, 19.648], [-4.877, 3.985, 19.668], [-0.168, 3.972, 19.649], [-2.51, 4.689, 20.862], [-7.228, 4.682, 20.873], [-3.209, 2.144, 20.862], [-7.932, 2.141, 20.872], [-5.579, 2.854, 22.089], [-0.864, 2.853, 22.06], [-4.873, 0.297, 22.063], [-0.165, 0.289, 22.06], [-2.503, 1.026, 23.265], [-7.229, 0.984, 23.244], [-3.21, 3.565, 23.293], [-7.928, 3.526, 23.286]]}, "structure_relaxed_in_r2scan": {"lattice_angstrom": [[0.0, 5.098, 0.0], [-9.436, 0.0, 0.0], [-4.06, -0.289, 41.927]], "species": ["Ir", "Ir", "W", "W", "Ir", "Ir", "W", "W", "Ir", "Ir", "W", "W", "Ir", "Ga", "N", "N", "Ga", "N", "Ga", "N", "Al", "Al", "N", "Al", "N", "N", "Ga", "Ga", "N", "N", "Ga", "Al", "N", "N", "Al", "Al", "N", "N", "N", "N", "Ga", "Ga", "Ga", "Al", "N", "Al", "N", "Al", "N", "Ga", "N", "Ga", "N", "Ga", "N", "Al", "N", "Al", "N", "Al", "N", "Ga", "N", "Ga", "N", "Ga", "N", "Al", "N", "Al", "N", "Al", "N", "Ga", "N", "Ga", "N", "Ga", "N", "Al", "N", "Al", "N", "Al", "N", "Ga", "N", "Ga", "N", "Ga", "N", "Al", "N", "Al", "N", "Al", "N", "Ga", "N", "Ga", "N", "Ga", "N", "Al", "Al", "Al", "N", "N", "N", "N", "N", "Ga", "Ga", "Ga", "N", "Al", "Al", "N", "N", "Al", "N", "N", "N", "Ga", "Ga", "N", "Ga", "Ga", "W", "W", "Ir", "Ir", "Ir", "Ir", "W", "W", "Ir", "W", "W", "Ir", "W", "W", "Ir", "Ir", "W", "W", "Ir", "Ir", "W", "W", "Ir", "Ir", "W", "W", "Ir", "Ir", "W", "W", "Ir", "Ir", "W", "W", "Ir", "Ir"], "cartesian_positions_angstrom": [[-0.801, 2.046, -17.544], [-5.525, 1.984, -17.528], [-6.243, 4.519, -17.506], [-1.491, 4.643, -17.53], [-8.609, 0.256, -16.379], [-3.865, 0.148, -16.412], [-3.136, 2.562, -16.267], [-7.874, 2.747, -16.26], [-5.356, 3.349, -15.131], [-0.96, 3.316, -15.107], [-6.077, 0.823, -15.081], [-1.418, 0.575, -14.28], [-7.938, 4.431, -14.06], [-3.232, 2.83, -13.499], [-2.799, 0.659, -13.132], [-6.438, 0.652, -13.136], [-6.489, 2.654, -13.075], [-9.37, 0.612, -13.034], [-9.249, 2.588, -13.06], [-3.151, 3.226, -11.527], [-3.12, 5.114, -11.381], [-6.303, 5.119, -11.352], [-6.286, 3.227, -11.274], [-9.424, 5.083, -11.254], [-0.016, 3.2, -11.252], [-4.696, 0.591, -10.488], [-4.675, 2.551, -10.498], [-1.627, 2.536, -10.478], [-1.584, 0.579, -10.418], [-7.849, 0.585, -10.393], [-7.861, 2.539, -10.369], [-4.707, 5.108, -8.649], [-4.698, 3.21, -8.665], [-1.595, 3.206, -8.648], [-1.582, 5.101, -8.611], [-7.855, 5.104, -8.588], [-7.862, 3.214, -8.58], [-6.27, 0.584, -7.719], [-3.152, 0.584, -7.717], [-0.006, 0.58, -7.71], [-6.267, 2.548, -7.72], [-3.15, 2.546, -7.717], [-0.019, 2.544, -7.717], [-6.285, 0.01, -5.899], [-6.285, 3.212, -5.907], [-3.148, 0.009, -5.899], [-3.147, 3.212, -5.905], [-9.438, 0.008, -5.894], [-9.441, 3.212, -5.905], [-7.864, 2.55, -4.994], [-7.864, 0.584, -4.994], [-4.718, 2.55, -4.994], [-4.718, 0.584, -4.994], [-1.573, 2.55, -4.994], [-1.573, 0.584, -4.994], [-4.718, 0.012, -3.178], [-4.718, 3.217, -3.178], [-1.573, 0.012, -3.178], [-1.573, 3.217, -3.178], [-7.864, 0.012, -3.178], [-7.864, 3.217, -3.178], [-6.291, 2.55, -2.27], [-6.291, 0.584, -2.27], [-3.145, 2.55, -2.27], [-3.145, 0.584, -2.27], [-9.436, 2.55, -2.27], [-9.436, 0.584, -2.27], [-3.145, 0.012, -0.454], [-3.145, 3.217, -0.454], [-9.436, 0.012, -0.454], [-9.436, 3.217, -0.454], [-6.291, 0.012, -0.454], [-6.291, 3.217, -0.454], [-4.718, 2.55, 0.454], [-4.718, 0.584, 0.454], [-1.573, 2.55, 0.454], [-1.573, 0.584, 0.454], [-7.864, 2.55, 0.454], [-7.864, 0.584, 0.454], [-1.573, 0.012, 2.27], [-1.573, 3.217, 2.27], [-7.864, 0.012, 2.27], [-7.864, 3.217, 2.27], [-4.718, 0.012, 2.27], [-4.718, 3.217, 2.27], [-3.145, 2.55, 3.178], [-3.145, 0.584, 3.178], [-9.436, 2.55, 3.178], [-9.436, 0.584, 3.178], [-6.291, 2.55, 3.178], [-6.291, 0.584, 3.178], [-9.436, 0.012, 4.994], [-9.436, 3.217, 4.994], [-6.291, 0.012, 4.994], [-6.291, 3.217, 4.994], [-3.145, 0.012, 4.994], [-3.145, 3.217, 4.994], [-1.565, 2.55, 5.895], [-1.564, 0.588, 5.9], [-7.869, 2.554, 5.924], [-7.874, 0.585, 5.916], [-4.722, 2.55, 5.891], [-4.72, 0.59, 5.888], [-4.727, 5.108, 7.693], [-1.556, 5.108, 7.711], [-7.896, 5.104, 7.732], [-1.546, 3.218, 7.705], [-4.736, 3.216, 7.701], [-7.888, 3.206, 7.766], [-3.133, 0.603, 8.56], [-6.316, 0.582, 8.588], [-3.14, 2.556, 8.565], [-6.287, 2.542, 8.645], [-0.028, 2.552, 8.702], [-0.017, 0.579, 8.713], [-3.142, 5.126, 10.345], [-6.304, 5.084, 10.367], [-3.13, 3.256, 10.326], [-6.268, 3.2, 10.474], [-0.035, 5.108, 10.555], [-0.058, 3.211, 10.555], [-4.73, 0.654, 11.106], [-7.829, 0.538, 11.401], [-4.619, 2.583, 11.412], [-7.853, 2.61, 11.448], [-1.644, 0.619, 11.448], [-1.693, 2.713, 11.524], [-4.713, 4.949, 12.832], [-7.544, 0.404, 13.38], [-2.18, 0.661, 13.396], [-3.157, 3.073, 13.618], [-7.912, 3.012, 13.826], [-0.152, 1.048, 14.795], [-4.846, 1.213, 14.862], [-0.804, 3.584, 14.862], [-5.599, 3.708, 14.929], [-3.175, 4.476, 16.011], [-2.503, 1.919, 16.036], [-7.183, 1.861, 16.092], [-7.921, 4.453, 16.105], [-5.559, 5.158, 17.224], [-0.863, 5.139, 17.251], [-4.847, 2.617, 17.239], [-0.135, 2.586, 17.219], [-2.48, 3.31, 18.394], [-7.183, 3.298, 18.434], [-3.194, 0.761, 18.434], [-7.914, 0.745, 18.453], [-5.563, 1.451, 19.649], [-0.849, 1.418, 19.631], [-4.847, 3.996, 19.634], [-0.138, 3.976, 19.63], [-2.475, 4.712, 20.828], [-7.203, 4.683, 20.84], [-3.184, 2.156, 20.831], [-7.907, 2.146, 20.828], [-5.566, 2.85, 22.02], [-0.838, 2.858, 22.04], [-4.84, 0.3, 22.026], [-0.134, 0.295, 22.027], [-2.468, 1.009, 23.195], [-7.192, 0.973, 23.186], [-3.19, 3.553, 23.246], [-7.897, 3.508, 23.234]]}}, {"contact_face": "(110)", "contact_strains_percent": [-2.3, -2.8], "area_angstrom2": 48.1, "formula": "Al27Ga30Ir24N57W22", "electron_barrier_eV": 1.95, "hole_barrier_eV": 2.23, "interface_energy_J_per_m2": 2.63, "rough_electron_barrier_at_the_opposite_face_eV": 1.76, "k_mesh": [6, 4, 1], "largest_force_eV_per_angstrom": 0.027, "relaxation_settled": true, "thickest_mixed_layer_angstrom": 0.0, "contact_atoms": 46, "contact_atoms_over_3.6_angstrom_from_the_semiconductors": 32, "structure_from_the_learned_potential": {"lattice_angstrom": [[0.0, 5.098, 0.0], [-9.436, 0.0, 0.0], [0.913, -2.129, 40.94]], "species": ["Ir", "Ir", "W", "W", "Ir", "W", "W", "Ir", "Ir", "Ir", "W", "W", "Ir", "Ga", "N", "N", "Ga", "Ga", "N", "N", "Al", "Al", "N", "N", "Al", "Ga", "N", "Ga", "N", "N", "Ga", "N", "Al", "N", "Al", "Al", "N", "N", "N", "N", "Ga", "Ga", "Ga", "Al", "N", "Al", "N", "Al", "N", "Ga", "N", "Ga", "N", "Ga", "N", "Al", "N", "Al", "N", "Al", "N", "Ga", "N", "Ga", "N", "Ga", "N", "Al", "N", "Al", "N", "Al", "N", "Ga", "N", "Ga", "N", "Ga", "N", "Al", "N", "Al", "N", "Al", "N", "Ga", "N", "Ga", "N", "Ga", "N", "Al", "N", "Al", "N", "Al", "N", "Ga", "N", "Ga", "N", "Ga", "N", "Al", "Al", "Al", "N", "N", "N", "N", "N", "Ga", "Ga", "N", "Ga", "Al", "Al", "N", "N", "Al", "N", "N", "Ga", "N", "Ga", "N", "Ga", "Ir", "W", "W", "Ir", "Ir", "Ir", "W", "W", "Ir", "W", "W", "Ir", "Ir", "W", "W", "Ir", "Ir", "W", "W", "Ir", "Ir", "W", "W", "Ir", "Ir", "W", "W", "Ir", "Ir", "W", "W", "Ir", "Ir"], "cartesian_positions_angstrom": [[-6.997, 4.519, -17.55], [-2.32, 4.503, -17.531], [-6.326, 1.941, -17.536], [-1.605, 1.921, -17.512], [-8.661, 1.323, -16.409], [-4.726, 3.806, -16.415], [-9.407, 3.881, -16.41], [-3.886, 1.323, -16.319], [-2.164, 3.173, -15.132], [-7.222, 3.209, -15.106], [-1.905, 0.531, -14.535], [-7.841, 0.446, -14.229], [-4.665, 4.512, -14.033], [-0.036, 2.84, -13.557], [-0.052, 0.642, -13.256], [-6.212, 0.63, -13.09], [-6.08, 2.608, -13.081], [-3.27, 2.621, -13.062], [-3.101, 0.586, -13.03], [-0.016, 3.218, -11.554], [-0.018, 5.11, -11.4], [-6.276, 5.088, -11.294], [-6.284, 3.199, -11.278], [-3.146, 3.19, -11.26], [-3.143, 5.076, -11.242], [-7.911, 2.543, -10.504], [-7.891, 0.576, -10.48], [-1.522, 2.535, -10.476], [-1.546, 0.574, -10.447], [-4.717, 0.571, -10.393], [-4.725, 2.523, -10.351], [-7.886, 3.203, -8.678], [-7.876, 5.1, -8.635], [-1.553, 3.202, -8.66], [-1.556, 5.098, -8.613], [-4.721, 5.095, -8.573], [-4.719, 3.208, -8.578], [-6.309, 0.578, -7.722], [-3.131, 0.577, -7.718], [-9.432, 0.58, -7.72], [-6.317, 2.544, -7.715], [-9.432, 2.543, -7.717], [-3.125, 2.542, -7.71], [-6.296, 0.008, -5.894], [-6.298, 3.211, -5.91], [-3.141, 0.007, -5.89], [-3.14, 3.211, -5.907], [-9.434, 0.008, -5.895], [-9.436, 3.211, -5.912], [-7.864, 2.55, -4.994], [-7.864, 0.584, -4.994], [-4.718, 2.55, -4.994], [-4.718, 0.584, -4.994], [-1.573, 2.55, -4.994], [-1.573, 0.584, -4.994], [-4.718, 0.012, -3.178], [-4.718, 3.217, -3.178], [-1.573, 0.012, -3.178], [-1.573, 3.217, -3.178], [-7.864, 0.012, -3.178], [-7.864, 3.217, -3.178], [-6.291, 2.55, -2.27], [-6.291, 0.584, -2.27], [-3.145, 2.55, -2.27], [-3.145, 0.584, -2.27], [-9.436, 2.55, -2.27], [-9.436, 0.584, -2.27], [-3.145, 0.012, -0.454], [-3.145, 3.217, -0.454], [-9.436, 0.012, -0.454], [-9.436, 3.217, -0.454], [-6.291, 0.012, -0.454], [-6.291, 3.217, -0.454], [-4.718, 2.55, 0.454], [-4.718, 0.584, 0.454], [-1.573, 2.55, 0.454], [-1.573, 0.584, 0.454], [-7.864, 2.55, 0.454], [-7.864, 0.584, 0.454], [-1.573, 0.012, 2.27], [-1.573, 3.217, 2.27], [-7.864, 0.012, 2.27], [-7.864, 3.217, 2.27], [-4.718, 0.012, 2.27], [-4.718, 3.217, 2.27], [-3.145, 2.55, 3.178], [-3.145, 0.584, 3.178], [-9.436, 2.55, 3.178], [-9.436, 0.584, 3.178], [-6.291, 2.55, 3.178], [-6.291, 0.584, 3.178], [-9.436, 0.012, 4.994], [-9.436, 3.217, 4.994], [-6.291, 0.012, 4.994], [-6.291, 3.217, 4.994], [-3.145, 0.012, 4.994], [-3.145, 3.217, 4.994], [-1.58, 2.556, 5.91], [-1.585, 0.588, 5.909], [-7.864, 2.555, 5.892], [-7.862, 0.592, 5.893], [-4.711, 2.551, 5.896], [-4.708, 0.587, 5.901], [-7.858, 5.121, 7.692], [-4.689, 5.104, 7.699], [-1.602, 5.11, 7.712], [-7.864, 3.225, 7.72], [-4.689, 3.213, 7.724], [-1.602, 3.216, 7.752], [-0.03, 0.604, 8.555], [-6.248, 0.595, 8.563], [-6.276, 2.549, 8.587], [-0.004, 2.56, 8.612], [-3.156, 0.574, 8.712], [-3.158, 2.548, 8.695], [-9.43, 5.146, 10.334], [-6.247, 5.123, 10.348], [-6.232, 3.253, 10.389], [-0.007, 3.275, 10.432], [-3.164, 5.097, 10.526], [-3.186, 3.2, 10.565], [-7.83, 0.749, 10.921], [-7.816, 2.683, 11.301], [-1.554, 0.605, 11.361], [-1.542, 2.744, 11.49], [-4.741, 0.517, 11.494], [-4.786, 2.648, 11.563], [-8.035, 0.745, 12.937], [-1.044, 0.519, 13.236], [-5.179, 0.248, 13.418], [-6.077, 2.876, 13.726], [-1.382, 3.072, 13.914], [-3.123, 4.951, 14.798], [-3.727, 2.429, 14.898], [-8.522, 2.212, 15.005], [-7.738, 4.655, 15.087], [-5.436, 4.073, 16.183], [-0.663, 4.165, 16.259], [-6.101, 1.538, 16.148], [-1.374, 1.545, 16.19], [-8.451, 0.824, 17.394], [-3.757, 0.859, 17.318], [-7.774, 3.346, 17.447], [-3.051, 3.402, 17.324], [-5.39, 2.657, 18.573], [-0.689, 2.669, 18.591], [-6.09, 5.22, 18.576], [-1.401, 5.224, 18.601], [-8.48, 4.527, 19.785], [-3.76, 4.533, 19.763], [-7.767, 1.965, 19.798], [-3.06, 1.983, 19.769], [-5.395, 1.266, 21.02], [-0.686, 1.265, 21.012], [-6.107, 3.823, 20.979], [-1.393, 3.813, 20.99], [-8.478, 3.136, 22.172], [-3.754, 3.139, 22.192], [-7.784, 0.593, 22.178], [-3.052, 0.563, 22.169]]}, "structure_relaxed_in_r2scan": {"lattice_angstrom": [[0.0, 5.098, 0.0], [-9.436, 0.0, 0.0], [1.245, -2.207, 40.857]], "species": ["Ir", "Ir", "W", "W", "Ir", "W", "W", "Ir", "Ir", "Ir", "W", "W", "Ir", "Ga", "N", "N", "Ga", "Ga", "N", "N", "Al", "Al", "N", "N", "Al", "Ga", "N", "Ga", "N", "N", "Ga", "N", "Al", "N", "Al", "Al", "N", "N", "N", "N", "Ga", "Ga", "Ga", "Al", "N", "Al", "N", "Al", "N", "Ga", "N", "Ga", "N", "Ga", "N", "Al", "N", "Al", "N", "Al", "N", "Ga", "N", "Ga", "N", "Ga", "N", "Al", "N", "Al", "N", "Al", "N", "Ga", "N", "Ga", "N", "Ga", "N", "Al", "N", "Al", "N", "Al", "N", "Ga", "N", "Ga", "N", "Ga", "N", "Al", "N", "Al", "N", "Al", "N", "Ga", "N", "Ga", "N", "Ga", "N", "Al", "Al", "Al", "N", "N", "N", "N", "N", "Ga", "Ga", "N", "Ga", "Al", "Al", "N", "N", "Al", "N", "N", "Ga", "N", "Ga", "N", "Ga", "Ir", "W", "W", "Ir", "Ir", "Ir", "W", "W", "Ir", "W", "W", "Ir", "Ir", "W", "W", "Ir", "Ir", "W", "W", "Ir", "Ir", "W", "W", "Ir", "Ir", "W", "W", "Ir", "Ir", "W", "W", "Ir", "Ir"], "cartesian_positions_angstrom": [[-7.243, 4.639, -17.488], [-2.562, 4.602, -17.53], [-6.617, 2.058, -17.495], [-1.837, 2.041, -17.573], [-8.985, 1.392, -16.392], [-4.938, 3.874, -16.381], [-9.633, 4.043, -16.306], [-4.149, 1.381, -16.386], [-2.356, 3.188, -15.176], [-7.431, 3.252, -15.087], [-2.251, 0.647, -14.843], [-7.758, 0.554, -14.226], [-4.732, 4.559, -14.018], [-0.094, 2.793, -13.545], [0.262, 0.692, -13.105], [-6.164, 0.695, -13.047], [-6.104, 2.67, -13.122], [-3.37, 2.597, -13.075], [-3.158, 0.593, -13.087], [-0.03, 3.229, -11.535], [0.018, 5.112, -11.362], [-6.273, 5.116, -11.276], [-6.303, 3.231, -11.28], [-3.152, 3.208, -11.278], [-3.136, 5.094, -11.302], [-7.918, 2.553, -10.51], [-7.871, 0.593, -10.423], [-1.534, 2.546, -10.494], [-1.545, 0.587, -10.452], [-4.7, 0.589, -10.39], [-4.733, 2.544, -10.378], [-7.886, 3.211, -8.662], [-7.869, 5.108, -8.62], [-1.558, 3.209, -8.658], [-1.558, 5.106, -8.63], [-4.712, 5.106, -8.588], [-4.72, 3.216, -8.582], [-6.297, 0.585, -7.709], [-3.128, 0.584, -7.712], [-9.436, 0.586, -7.711], [-6.314, 2.548, -7.723], [-9.437, 2.548, -7.723], [-3.127, 2.547, -7.72], [-6.293, 0.009, -5.897], [-6.296, 3.212, -5.905], [-3.14, 0.009, -5.898], [-3.141, 3.212, -5.904], [-9.436, 0.01, -5.899], [-9.436, 3.212, -5.905], [-7.864, 2.55, -4.994], [-7.864, 0.584, -4.994], [-4.718, 2.55, -4.994], [-4.718, 0.584, -4.994], [-1.573, 2.55, -4.994], [-1.573, 0.584, -4.994], [-4.718, 0.012, -3.178], [-4.718, 3.217, -3.178], [-1.573, 0.012, -3.178], [-1.573, 3.217, -3.178], [-7.864, 0.012, -3.178], [-7.864, 3.217, -3.178], [-6.291, 2.55, -2.27], [-6.291, 0.584, -2.27], [-3.145, 2.55, -2.27], [-3.145, 0.584, -2.27], [-9.436, 2.55, -2.27], [-9.436, 0.584, -2.27], [-3.145, 0.012, -0.454], [-3.145, 3.217, -0.454], [-9.436, 0.012, -0.454], [-9.436, 3.217, -0.454], [-6.291, 0.012, -0.454], [-6.291, 3.217, -0.454], [-4.718, 2.55, 0.454], [-4.718, 0.584, 0.454], [-1.573, 2.55, 0.454], [-1.573, 0.584, 0.454], [-7.864, 2.55, 0.454], [-7.864, 0.584, 0.454], [-1.573, 0.012, 2.27], [-1.573, 3.217, 2.27], [-7.864, 0.012, 2.27], [-7.864, 3.217, 2.27], [-4.718, 0.012, 2.27], [-4.718, 3.217, 2.27], [-3.145, 2.55, 3.178], [-3.145, 0.584, 3.178], [-9.436, 2.55, 3.178], [-9.436, 0.584, 3.178], [-6.291, 2.55, 3.178], [-6.291, 0.584, 3.178], [-9.436, 0.012, 4.994], [-9.436, 3.217, 4.994], [-6.291, 0.012, 4.994], [-6.291, 3.217, 4.994], [-3.145, 0.012, 4.994], [-3.145, 3.217, 4.994], [-1.58, 2.555, 5.918], [-1.584, 0.589, 5.901], [-7.865, 2.552, 5.897], [-7.862, 0.592, 5.886], [-4.712, 2.55, 5.902], [-4.71, 0.588, 5.894], [-7.86, 5.118, 7.697], [-4.696, 5.106, 7.704], [-1.602, 5.114, 7.717], [-7.869, 3.222, 7.71], [-4.694, 3.214, 7.716], [-1.604, 3.218, 7.747], [-0.026, 0.607, 8.551], [-6.257, 0.596, 8.563], [-6.281, 2.549, 8.592], [-0.007, 2.562, 8.623], [-3.16, 0.581, 8.692], [-3.164, 2.552, 8.7], [-9.432, 5.146, 10.345], [-6.248, 5.119, 10.366], [-6.25, 3.25, 10.376], [-0.005, 3.273, 10.434], [-3.174, 5.111, 10.527], [-3.198, 3.215, 10.548], [-7.834, 0.725, 10.956], [-7.818, 2.657, 11.31], [-1.554, 0.631, 11.327], [-1.563, 2.737, 11.477], [-4.748, 0.546, 11.469], [-4.798, 2.63, 11.552], [-8.107, 0.732, 12.971], [-1.062, 0.549, 13.218], [-5.128, 0.262, 13.441], [-5.977, 2.894, 13.734], [-1.376, 3.113, 13.892], [-3.096, 4.964, 14.854], [-3.658, 2.417, 14.94], [-8.468, 2.246, 14.974], [-7.608, 4.657, 15.072], [-5.342, 4.077, 16.182], [-0.618, 4.183, 16.235], [-6.026, 1.544, 16.153], [-1.299, 1.557, 16.132], [-8.39, 0.817, 17.337], [-3.705, 0.864, 17.334], [-7.697, 3.358, 17.412], [-2.961, 3.397, 17.311], [-5.321, 2.681, 18.54], [-0.598, 2.685, 18.539], [-6.026, 5.238, 18.555], [-1.326, 5.247, 18.55], [-8.403, 4.53, 19.75], [-3.692, 4.549, 19.745], [-7.689, 1.978, 19.759], [-2.979, 1.998, 19.727], [-5.317, 1.304, 20.975], [-0.605, 1.297, 20.957], [-6.032, 3.85, 20.959], [-1.322, 3.833, 20.94], [-8.414, 3.145, 22.121], [-3.691, 3.143, 22.144], [-7.694, 0.617, 22.152], [-2.991, 0.592, 22.107]]}}], "notes_on_the_results": {"notes": ["the search could add or remove atoms at the chemical potentials given, as if from a reservoir, and the interface energy includes what that gained; had the two crystals been their only source, with pure elements left over or the alloy's proportions shifted, the same cells would give 2.58 J/m², or less if those elements reacted in turn"]}, "run_times": ["structure search with the learned potential PET-MAD, 4 runs (156 to 164 atoms): 595 to 669 s each on 16 vCPUs (AMD EPYC, Intel Xeon).", "r²SCAN relaxation of a contact's cell in our DFT code, 3 runs (160 to 164 atoms): 261 to 462 s each on 16 vCPUs (AMD EPYC, Intel Xeon).", "r²SCAN single point of a contact's cell in our DFT code, 3 runs (160 to 164 atoms): 97 to 392 s each on 32 vCPUs (AMD EPYC, Intel Xeon).", "r²SCAN single point of the bulk semiconductor in our DFT code (4 atoms): 5 s on 16 vCPUs (Intel Xeon).", "r²SCAN single points of the bulk references in our DFT code, 5 runs (1 to 4 atoms): 6 to 19 s each on 8 vCPUs (AMD EPYC, Intel Xeon).", "r²SCAN single points of the bulk references in our DFT code, 2 runs (1 to 4 atoms): 5 to 7 s each on 16 vCPUs (AMD EPYC)."]}